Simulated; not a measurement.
{"formula": "Ca2BiO2(AsO4)", "space_group": "Cmc2_1", "property": "point defect", "of": {"defect": "Bi on Ca's site"}, "method": {"name": "HSE06 supercell at one k-point, with the atoms held where r²SCAN left them after a search in PBEsol, and corrected for its size", "program": "VASP 6.6.1, with our DFT code for the band gap and the permittivities, and pydefect 0.10.1 for the correction", "known_error": "This sort of defect wasn't checked systematically, but donors' levels deeper than 0.1 eV were 0.3 eV from measured ones on average, and anion vacancies' 0.5 eV."}, "notes": ["Charges from +3 to −3 were calculated, in a supercell of 80 atoms whose images lie 10.5 Å apart. There, at one mean-value k-point, away from Γ, VASP relaxed 27 defect structures with PBEsol, and then, with r²SCAN, the best at each charge that the defect held. A relaxation stops, often at its first step in the second functional, once it is predicted to gain under 4 meV more in the first or 8 meV in the second, and that gain is counted. One that runs out of steps may have up to 50 meV left. The size correction (after Kumagai and Oba) uses a static permittivity of 9.8 to 14.9 by axis.", "Only the nearest neighbours are listed, so longer bonds may be left out.", "In such a compound of Bi, HSE06's gap may be too wide as well as too narrow, and the levels' depths err with it.", "The remaining notes are on the crystal's structure and ground state.", "With spin–orbit coupling a gap in r²SCAN is usually too narrow, so it needn't be nearer the real one than the gap without."], "caution": "Some of these results are doubtful; see the notes after them.", "values": {"host_band_gap_eV": 4.53, "stable_charges": null, "transition_levels": [{"charges": "+1/-1", "above_valence_band_eV": 3.26, "below_conduction_band_eV": 1.27}, {"charges": "-1/-3", "above_valence_band_eV": null, "below_conduction_band_eV": null}]}, "structure": {"cell": {"a": 8.872, "b": 11.927, "c": 5.553}, "sites": [["Ca", "8b", 0.1973, 0.1061, 0], ["Bi", "4a", 0, 0.4099, 0.0096], ["As", "4a", 0, 0.1821, 0.4561], ["O", "4a", 0, 0.0522, 0.3276], ["O", "4a", 0, 0.1823, 0.7599], ["O", "8b", 0.1523, 0.4977, 0.7498], ["O", "8b", 0.1566, 0.2447, 0.344]], "relaxed_in": "r²SCAN", "starting_structure": "a measured one from the Crystallography Open Database"}, "ground_state": {"method": "r²SCAN", "program": "our DFT code", "energy_above_hull_meV_per_atom": 0, "magnetic_order": "none"}, "notes_on_the_results": {"notes": ["VASP then ran HSE06 on five of the defect's structures and on the perfect cell, with the atoms held. Those are the states that were stable in r²SCAN or might become so, and the hybrid hasn't tested any other charge. The valence-band top is the perfect cell's highest level, moved by r²SCAN's step from its k-point to the true top, and the gap of 4.5 eV is HSE06's by our DFT code. These values leave out spin–orbit coupling, which narrows the ground state's gap by 0.35 eV.", "The study in r²SCAN has these doubts. At a charge of −3, but for the move of the conduction-band bottom to HSE06's, electrons are bound hardly more deeply than in the perfect crystal, if at all, and may lie on the host. So that charge isn't counted. Whether a charge more negative than −1 is stable isn't known, since that turns on an energy that this method can't give. The hybrid ran only on its structures, so a level beside a charge of −3 isn't settled here either.", "As the Fermi level rises through the gap, the defect's charge seems to go from +1 to −1, then −3. (+1/−1) lies 3.26 eV above the valence-band top and 1.27 eV below the conduction-band bottom. It takes more than one electron at once (negative U), and there the charge 0 lies 0.28 eV higher. (−1/−3) isn't settled, and came out 3.81 eV above the valence-band top and 0.72 eV below the conduction-band bottom. It takes more than one electron at once (negative U), and there the charge −2 lies 0.29 eV higher.", "Counting from the valence-band top, the study from r²SCAN's energies, in the same gap, has (+1/−1) at 3.14 eV; (−1/−3) at 3.66 eV. Not all of that study's levels are settled.", "At a charge of +1, it has 7 O at 2.18 to 2.69 Å, where Ca had 7 O at 2.29 to 2.75 Å. At a charge of −1, it has 4 O at 2.14 to 2.58 Å, where Ca had 7 O at 2.29 to 2.75 Å (of which 3 O are now 2.84 to 3.15 Å away), and lies 0.5 Å off the site, and one O atom has moved 1.4 Å off its site. At a charge of −3, it has 6 O at 2.11 to 2.89 Å, where Ca had 7 O at 2.29 to 2.75 Å (of which 1 O is now 2.79 Å away), and lies 0.3 Å off the site, and 2 O atoms have moved 1.2 to 1.3 Å off their sites.", "The remaining notes are on the crystal's structure and ground state.", "Without spin–orbit coupling, a wide gap in r²SCAN of an oxide of Bi is typically within about 10% of the measured edge of absorption."]}, "run_times": {"this_property": ["Our DFT code, r²SCAN single point (20 atoms, 36 k-points): 14 s on 4 vCPUs (AMD EPYC).", "Our DFT code, HSE06 single point with band energies (20 atoms, 36 k-points, bands at 2 k-points): 82 s on 16 vCPUs (AMD EPYC).", "Our DFT code, r²SCAN single point with band energies (20 atoms, 64 k-points, bands at 4 k-points): 23 s on 4 vCPUs (AMD EPYC).", "Our DFT code, r²SCAN DFPT Γ-point phonons, permittivity and Born charges with their ground state (20 atoms, 36 k-points, further k-points of its own for the field's response): 98 s on 4 vCPUs (AMD EPYC 9R45).", "pydefect, finite-size charge corrections, 32 runs: 2 to 3 s each on 4 vCPUs, summing to 73 s.", "Its runs, timed or not, include those on the perfect crystal, and the semilocal search for the defect's structures."]}}